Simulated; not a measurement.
{"formula": "YFeGe2", "space_group": "P2_1/m", "property": "altermagnetism and spin splitting", "method": {"name": "r²SCAN", "program": "dft", "known_error": "Its classing of a given order agreed with a second analysis for all 137 antiferromagnets in our tests, so it is as sure as the calculated order and structure."}, "notes": ["These values belong to the calculated collinear order, which may well not be the real one, and another order would have others.", "The remaining notes are on the crystal's structure and ground state.", "r²SCAN puts the magnetic metals Cr, Fe and Co too low in energy beside many of their compounds, so one that has been made can seem unstable, most of all where that element is among its competing phases.", "r²SCAN can give a metal moments that are too large, or that the real one lacks, and can choose the wrong order."], "caution": "The crystal's structure or ground state is in some doubt; see the notes after the results.", "structure": {"cell": {"a": 4.321, "b": 4.195, "c": 8.294, "beta": 103.54}, "sites": [["Y", "2e", 0.1368, 0.25, 0.2147], ["Fe", "2e", 0.369, 0.25, 0.6228], ["Ge", "2e", 0.4227, 0.25, 0.9056], ["Ge", "2e", 0.799, 0.25, 0.4996]], "relaxed_in": "r²SCAN", "starting_structure": "a calculated one from the Materials Project"}, "values": {"is_altermagnet": false, "largest_spin_moment_within_a_sphere_μB": 1.77}, "ground_state": {"method": "r²SCAN", "program": "dft", "energy_above_hull_meV_per_atom": 81, "magnetic_order": "antiferromagnetic"}, "notes_on_the_results": {"notes": ["In the calculated order, spins are parallel out to 3.30 Å, and opposed in all of the Fe–Fe pairs at 3.96 Å and in none at 4.19 Å. The real crystal's pattern can be another.", "It isn't an altermagnet, since a translation takes one spin's atoms to the other's, which makes the two spins' bands the same at every k-point. None of the orders that were searched is one.", "The remaining notes are on the crystal's structure and ground state.", "The crystal's relaxation began in space group Cmcm with 8 atoms in the primitive cell, and didn't keep that symmetry.", "Against the structure on which the magnetic orders were first compared, the lowest one's relaxation strains the crystal by up to 3.0% and shifts atoms by up to 0.25 Å."]}}